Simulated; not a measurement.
{"formula": "CaPd8Al4", "space_group": "I4/mmm", "property": "plasma frequency and Fermi velocity", "method": {"name": "r²SCAN", "program": "The DFT code and BoltzTraP2 26.3.1", "known_error": "In our tests on 28 metals, its plasma frequencies missed the measured ones by 13% in the median and were mostly too high, most of all in the magnets Fe and FeSn, at 1.7 and 2.6 times the measured."}, "notes": ["BoltzTraP2 interpolated the bands from 1765 irreducible k-points. The sums over the Fermi surface are at 300 K, without spin–orbit coupling. The plasma frequency is Drude's, unscreened. All electrons are taken to have one mean free path λ, which isn't calculated. Correlations that make electrons heavier are left out."], "values": {"plasma_frequency_eV": 4.44, "rms_fermi_velocity_1e5_m_per_s": 6.3, "resistivity_times_mean_free_path_1e-16_ohm_m2": 16.4, "lowest_plasma_frequency_eV": 4.31, "highest_plasma_frequency_eV": 4.69, "resistivity_times_mean_free_path_along_best_axis_1e-16_ohm_m2": 13.9, "resistivity_times_mean_free_path_along_worst_axis_1e-16_ohm_m2": 18.0}, "structure": {"cell": {"a": 8.742, "c": 5.332}, "sites": [["Ca", "2a", 0, 0, 0], ["Pd", "8i", 0.3386, 0, 0], ["Pd", "8j", 0.2769, 0.5, 0], ["Al", "8f", 0.25, 0.25, 0.25]], "relaxed_in": "r²SCAN", "starting_structure": "a calculated one from the Alexandria database"}, "ground_state": {"method": "r²SCAN", "program": "dft", "energy_above_hull_meV_per_atom": 61, "magnetic_order": "none"}, "notes_on_the_results": {"notes": ["The plasma frequency is 4.31 eV in the ab plane and 4.69 along c, with a root mean square of 4.44. On their own k-mesh, these sums have 0.30 states per eV and atom at the Fermi level.", "The resistivity times λ is 18.0 × 10⁻¹⁶ Ω m² in the ab plane and 13.9 along c, with a harmonic mean of 16.4."]}, "run_times": {"this_property": ["r²SCAN single point with band energies (13 atoms, 256 k-points, bands at 46 k-points): 34 s on 4 vCPUs (Intel Xeon).", "r²SCAN single point with band energies, 10 runs (13 atoms, 256 k-points): from 15 s (bands at 320 k-points) to 47 s (bands at 588 k-points) on 16 vCPUs, summing to 4.3 min.", "BoltzTraP2, band interpolation and Boltzmann transport, 5 runs (13 atoms): from 6 s (6 bands, 46 irreducible k-points) to 24 s (9 bands, 1,765 irreducible k-points) on 4 vCPUs (AMD EPYC), summing to 56 s.", "Together these used 75 vCPU-minutes."]}}